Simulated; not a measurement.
{"formula": "Ca2Pd3O8", "space_group": "R-3m", "property": "Seebeck coefficient against doping and temperature", "of": {"carriers": "electrons"}, "method": {"name": "Boltzmann equation at a constant relaxation time, on HSE06's bands with spin–orbit coupling, as our own script fitted them to its levels and r²SCAN's", "program": "The DFT code and BoltzTraP2 26.3.1", "known_error": "In our only tests with gaps over 1 eV in r²SCAN, on three oxides and TiCoSb, whose gaps reach 2.2 eV, it fell short of all 14 measured coefficients, typically by a third."}, "notes": ["BoltzTraP2 interpolated the bands from 148 k-points that symmetry leaves distinct, and misses further points near the edges by about 1 meV.", "Each mass is that of one parabolic band with as many electrons and the same conductivity or Seebeck coefficient.", "The values without an axis are for grains of all orientations side by side.", "While one sign of carrier conducts, the coefficient depends on how the relaxation time changes with energy, and not on its length. The second set of values has scattering in proportion to the density of states, which in doped crystals missed measurements by more, nearly always falling short, and sometimes had the wrong sign.", "The highest power factor is sought among the dopings of 10¹⁷ to 10²¹ per cm³ that give the coefficient the carriers' own sign, and leave the Fermi level within 0.5 eV of the gap.", "Doping only moves the Fermi level in the static crystal's bands, which is crude at 10²¹ per cm³. Phonon drag and polarons are left out, and whether the crystal can be so doped or so heated isn't calculated.", "The remaining notes are on the crystal's structure and ground state.", "In our tests on compounds of Rh, Ir, Pd, Pt or Au with oxygen or a halogen, the gap in r²SCAN was typically 30 to 50% narrower than HSE06's, which may itself be too wide."], "caution": "Some of these results are doubtful; see the notes after them.", "values": {"net_doping_per_cm3": [1e+18, 1e+19, 1e+20, 1e+21], "seebeck_coefficient_microvolt_per_K": {"300 K": [-693, -495, -299, -116], "600 K": [-756, -558, -360, -162], "900 K": [-785, -586, -388, -188]}, "seebeck_coefficient_with_scattering_by_density_of_states_microvolt_per_K": {"300 K": [-643, -445, -253, -95], "600 K": [-728, -530, -333, -143], "900 K": [-767, -569, -370, -175]}, "seebeck_coefficient_by_axis_microvolt_per_K": {"a": {"300 K": [-690, -492, -296, -114], "600 K": [-754, -555, -357, -160], "900 K": [-784, -586, -388, -189]}, "c": {"300 K": [-698, -500, -304, -120], "600 K": [-760, -562, -364, -165], "900 K": [-785, -587, -388, -187]}}, "conductivity_over_relaxation_time_1e18_per_ohm_m_s": {"300 K": [0.018, 0.18, 1.8, 16], "600 K": [0.015, 0.15, 1.5, 13], "900 K": [0.012, 0.12, 1.2, 11]}, "conductivity_over_relaxation_time_by_axis_1e18_per_ohm_m_s": {"a": {"300 K": [0.017, 0.17, 1.7, 15], "600 K": [0.014, 0.14, 1.4, 12], "900 K": [0.011, 0.11, 1.1, 10]}, "c": {"300 K": [0.02, 0.2, 2.0, 18], "600 K": [0.017, 0.17, 1.7, 15], "900 K": [0.014, 0.14, 1.4, 13]}}, "fermi_level_above_the_conduction_band_bottom_eV": {"300 K": [-0.15, -0.09, -0.03, 0.06], "600 K": [-0.35, -0.23, -0.11, 0.03], "900 K": [-0.57, -0.39, -0.21, -0.01]}, "conductivity_mass_in_electron_masses": {"300 K": [1.6, 1.6, 1.6, 1.8], "600 K": [1.9, 1.9, 1.9, 2.1], "900 K": [2.3, 2.3, 2.3, 2.5]}, "seebeck_mass_in_electron_masses": {"300 K": [4.7, 4.7, 4.7, 4.3], "600 K": [3.8, 3.8, 3.8, 3.4], "900 K": [3.2, 3.2, 3.2, 2.9]}, "highest_power_factor_over_relaxation_time_1e10_W_per_m_K2_s": {"300 K": 24, "600 K": 36, "900 K": 39}, "doping_at_that_power_factor_per_cm3": {"300 K": 5e+20, "600 K": 8e+20, "900 K": 1e+21}, "seebeck_coefficient_at_that_power_factor_microvolt_per_K": {"300 K": -165, "600 K": -185, "900 K": -192}, "gap_of_these_bands_eV": 2.78}, "structure": {"cell": {"a": 6.118, "c": 15.475}, "sites": [["Ca", "6c", 0, 0, 0.3531], ["Pd", "9d", 0.5, 0, 0.5], ["O", "6c", 0, 0, 0.103], ["O", "18h", 0.1499, 0.8501, 0.2375]], "relaxed_in": "r²SCAN", "starting_structure": "a guess, made by putting other elements into another crystal's structure, and relaxing or resizing it with learned potentials"}, "ground_state": {"method": "r²SCAN", "program": "dft", "energy_above_hull_meV_per_atom": 0, "magnetic_order": "none"}, "notes_on_the_results": {"notes": ["The bands are r²SCAN's, corrected by a fit to HSE06's own levels at 48 k-points. Near the edges the fit misses a point that is left out of it by about 12 meV, on average.", "The bands have a gap of 2.78 eV, against a gap of 1.22 eV in r²SCAN with spin–orbit coupling.", "Within 0.3 eV of their bottom, the conduction bands have minima at a point near k = (0, 0.4, 0.1) (6 valleys). Here k is in the reciprocal axes of the conventional cell. Near the valence band's top the fit misses one of HSE06's own levels by 52 meV. Valleys with a barrier of under 15 meV between them count as one.", "The remaining notes are on the crystal's structure and ground state.", "Learned potentials relaxed some other structures of this formula and put them higher, and DFT didn't calculate them, so one may still be lower."]}, "run_times": {"this_property": ["r²SCAN+SOC single point with band energies, 6 runs (13 atoms, 4×4×4 k-mesh): from 10 s (bands at 10 k-points) to 40 s (bands at 114 k-points) on 16 vCPUs (AMD EPYC), summing to 95 s.", "Gaussian-process model of a hybrid's correction to the bands, 4 runs: 1 to 2 s each on 4 vCPUs (Intel Xeon), summing to 6 s.", "HSE06+SOC single point with band energies, 3 runs (13 atoms, 3×3×3 k-mesh, light settings): from 98 s (bands at 12 k-points) to 1.8 min (bands at 18 k-points) on 16 vCPUs (AMD EPYC), summing to 5.1 min.", "BoltzTraP2, band interpolation and Boltzmann transport (13 atoms, 15 bands, 148 irreducible k-points): 7 s on 4 vCPUs (Intel Xeon).", "BoltzTraP2, band interpolation and search for valleys (13 atoms, 15 bands, 148 irreducible k-points): 3 s on 4 vCPUs (Intel Xeon).", "Together these used 1.8 vCPU-hours."]}}